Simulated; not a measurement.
{"formula": "ZnGa3ON3", "space_group": "P1", "property": "point defect", "of": {"defect": "N on O's site", "site": ["O", "1a", 0.1554, 0.8286, 0.4501]}, "method": {"name": "DD-RSH-CAM supercell at one k-point, with the atoms held where r²SCAN left them after a search in PBEsol, and corrected for its size", "program": "VASP 6.6.1, with our DFT code for the band gap and the permittivities, and pydefect 0.10.1 for the correction"}, "notes": ["VASP then ran DD-RSH-CAM on four of the defect's structures and on the perfect cell, with the atoms held. Those are the states that were stable in r²SCAN or might become so, and the hybrid hasn't tested any other charge. The valence-band top is the perfect cell's highest level, moved by r²SCAN's step from its k-point to the true top, and the gap of 3.2 eV is DD-RSH-CAM's by our DFT code. DD-RSH-CAM's share of exact exchange falls from 100% at short range to 19% at long range, which is the inverse of the crystal's electronic permittivity, and is half way between at 0.3 Å.", "Only the nearest neighbours are listed, so longer bonds may be left out.", "In our tests on nine oxides of Zn, Cd or main-group metals, DD-RSH-CAM's gap was always wider than the measured one, by 0.7 eV on average. So this gap may be too wide, and levels may lie nearer one edge or both than is given.", "The remaining notes are on the crystal's structure and ground state.", "The gap of an oxide of Zn, Cd, In or tetravalent Sn in r²SCAN is often half the real one."], "values": {"host_band_gap_eV": 3.21, "stable_charges": [0, -1], "further_charges_may_be_stable": true, "transition_levels": [{"charges": "0/-1", "above_valence_band_eV": 0.75, "below_conduction_band_eV": 2.46}]}, "structure": {"cell": {"a": 6.395, "b": 6.395, "c": 10.393, "alpha": 90.03, "beta": 90.05, "gamma": 119.99}, "sites": [["Zn", "1a", 0, 0, 0], ["Zn", "1a", 0.1609, 0.8238, 0.2469], ["Zn", "1a", 0.4902, 0.496, 0.4992], ["Zn", "1a", 0.6615, 0.8387, 0.7503], ["Ga", "1a", 0.1494, 0.3239, 0.7559], ["Ga", "1a", 0.1569, 0.3376, 0.2557], ["Ga", "1a", 0.1579, 0.8303, 0.7543], ["Ga", "1a", 0.4832, 0.9973, 0.0055], ["Ga", "1a", 0.4829, 0.487, 0.0044], ["Ga", "1a", 0.5011, 0.0031, 0.5057], ["Ga", "1a", 0.6481, 0.828, 0.2561], ["Ga", "1a", 0.6577, 0.3231, 0.7541], ["Ga", "1a", 0.6584, 0.3285, 0.2543], ["Ga", "1a", 0.983, 0.4841, 0.5039], ["Ga", "1a", 0.985, 0.0023, 0.5061], ["Ga", "1a", 0.9913, 0.4963, 0.0042], ["O", "1a", 0.1554, 0.8286, 0.4501], ["O", "1a", 0.4846, 0.4846, 0.7016], ["O", "1a", 0.6442, 0.8216, 0.9498], ["O", "1a", 0.9831, 1.0011, 0.1995], ["N", "1a", 0.1498, 0.326, 0.4403], ["N", "1a", 0.1599, 0.338, 0.9402], ["N", "1a", 0.16, 0.8228, 0.9407], ["N", "1a", 0.4841, 0.9993, 0.69], ["N", "1a", 0.4898, 0.4957, 0.1915], ["N", "1a", 0.4992, 0.0016, 0.1899], ["N", "1a", 0.6564, 0.3294, 0.9406], ["N", "1a", 0.6594, 0.3262, 0.4404], ["N", "1a", 0.6602, 0.8367, 0.441], ["N", "1a", 0.9837, 0.4865, 0.19], ["N", "1a", 0.9896, 0.4962, 0.6905], ["N", "1a", 0.9998, 0.9996, 0.6908]], "relaxed_in": "r²SCAN", "starting_structure": "a calculated one from the Open Quantum Materials Database"}, "ground_state": {"method": "r²SCAN", "program": "our DFT code", "energy_above_hull_meV_per_atom": 32, "magnetic_order": "none"}, "notes_on_the_results": {"notes": ["Charges from +1 to −1 were calculated, in a supercell of 96 atoms whose images lie 11.1 Å apart. There, at one mean-value k-point, away from Γ, VASP relaxed eleven defect structures with PBEsol, and then, with r²SCAN, the best at each charge that the defect held. A relaxation stops, often at its first step in the second functional, once it is predicted to gain under 4 meV more in the first or 8 meV in the second, and that gain is counted. One that runs out of steps may have up to 50 meV left. The size correction (after Kumagai and Oba) uses a static permittivity of 9.6 to 10.9 by axis. Of three sites it is on the one that is lowest at a charge of −1, by 0.32 and 0.40 eV in PBEsol. Its other charges were started only there, and on another site its levels may differ. Of the four sites that O has, only three were calculated.", "As the Fermi level rises through the gap, the defect's charge goes from 0 to −1. (0/−1) lies 0.75 eV above the valence-band top and 2.46 eV below the conduction-band bottom. No positive state was found to be stable in the gap (but no starting structure put a second hole into the first one's distortion).", "Counting from the valence-band top, the study from r²SCAN's energies, in HSE06's gap of 2.6 eV, has (0/−1) at 0.33 eV. That puts (0/−1) 2.28 eV below HSE06's conduction-band bottom. That study's energy at a charge of 0 isn't plain r²SCAN's, whose self-interaction tends to spread a carrier. The trapped hole's energy is taken from its orbital, as calculated in the same structure without that carrier.", "At a charge of −1, it has 3 Ga at 1.94 Å and 1 Zn at 1.98 Å, where O had 3 Ga at 1.99 Å and 1 Zn at 2.11 Å. At a charge of 0, with one unpaired electron and 55% of the atoms' spin on one N, it has 3 Ga at 1.97 Å and 1 Zn at 2.14 Å, where O had 3 Ga at 1.99 Å and 1 Zn at 2.11 Å.", "With self-interaction taken out, the study in r²SCAN traps a hole 0.33 eV from the valence-band top, at a charge of 0. Methods can differ by half an eV or more on such a carrier, even on one structure.", "These further numbers aren't settled. Another state at a charge of 0 isn't counted, since a carrier has a wide orbital, which in so small a cell gains too much by exchange with itself. If it is counted, then by DD-RSH-CAM's own states, at +1, 0 and −1, (0/−1) lies 0.76 eV above the valence-band top. The energy of so spread a hole depends on the cell. At its one k-point, the perfect crystal's highest filled level lies 0.08 eV below the valence-band top, and the hole gains up to 0.33 eV by exchange with itself."], "on_the_method": {"known_error": "This sort of defect wasn't checked systematically, but donors' levels deeper than 0.1 eV were 0.4 eV from measured ones on average, and anion vacancies' 0.2 eV."}}, "run_times": {"this_property": ["Our DFT code, r²SCAN DFPT permittivity and Born charges with their ground state (32 atoms, 60 k-points, 120-point k-mesh for the density and further k-points of its own for the field's response): 13 min on 16 vCPUs (Intel Xeon).", "Our DFT code, RPA@r²SCAN dielectric matrix at one q-point with its ground state (32 atoms, 4 k-points, 1,536 empty bands, 150 eV screening cutoff): 2.6 min on 16 vCPUs (AMD EPYC).", "Our DFT code, DD-RSH-CAM single point (32 atoms, 32 k-points): 7.5 min on 16 vCPUs (AMD EPYC).", "Our DFT code, r²SCAN single point (32 atoms, 32 k-points): 27 s on 4 vCPUs (Intel Xeon 6975P-C).", "Our DFT code, HSE06 single point (32 atoms, 32 k-points): 8.1 min on 16 vCPUs (AMD EPYC).", "Our DFT code, r²SCAN single point with band energies (32 atoms, 60 k-points, bands at 4 k-points): 56 s on 16 vCPUs (Intel Xeon).", "Our DFT code, r²SCAN DFPT Γ-point phonons, permittivity and Born charges with their ground state (32 atoms, 60 k-points, 120-point k-mesh for the density and further k-points of its own for the field's response): 13 min on 16 vCPUs (AMD EPYC).", "pydefect, finite-size charge corrections, 19 runs: 2 to 3 s each on 4 vCPUs, summing to 46 s.", "Its runs, timed or not, include those on the perfect crystal, and the semilocal search for the defect's structures."]}}